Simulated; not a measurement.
{"formula": "V5Cr4Mn", "space_group": "P4/mmm", "property": "Bader charges", "method": {"name": "r²SCAN, with Bader's analysis of the density", "program": "our DFT code", "known_error": "In our tests on over 100 crystals, our DFT code's and VASP's mean charges of an element differed by 0.01 e in the median, and by about 0.3 e at most, in perchlorates, where our DFT code's match a calculation with all the electrons."}, "notes": ["Sites are numbered by element in the order of the structure's list, and are given only where an element's atoms differ by 0.05 e or more.", "A Bader charge is not an oxidation state: in a salt it's usually smaller, and in an alloy it also counts how the atoms share the space.", "Our own script averages the atoms' charges, and gives any maximum of the density on a bond between two like atoms of a non-metal or metalloid to those atoms.", "Electrons between the atoms, as in an electride, count as an atom's unless the density has a maximum there.", "The remaining notes are on the crystal's structure and ground state.", "r²SCAN puts the magnetic metals Cr, Fe and Co too low in energy beside many of their compounds, so one that has been made can seem unstable, most of all where that element is among its competing phases.", "r²SCAN can give a metal moments that are too large, or that the real one lacks, and can choose the wrong order."], "structure": {"cell": {"a": 2.944, "c": 14.702}, "sites": [["V", "1a", 0, 0, 0], ["V", "2g", 0, 0, 0.1997], ["V", "2g", 0, 0, 0.3996], ["Cr", "2h", 0.5, 0.5, 0.1002], ["Cr", "2h", 0.5, 0.5, 0.301], ["Mn", "1d", 0.5, 0.5, 0.5]], "relaxed_in": "r²SCAN", "starting_structure": "a calculated one from the Alexandria database"}, "values": {"mean_charges_e": {"V": 0.49, "Cr": -0.44, "Mn": -0.69}, "charges_of_unlike_sites_e": {"V1": 0.45, "V2": 0.46, "V3": 0.54}, "mean_basin_volumes_Å3": {"V": 11.4, "Cr": 13.9, "Mn": 14.6}}, "ground_state": {"method": "r²SCAN", "program": "our DFT code", "energy_above_hull_meV_per_atom": 21, "magnetic_order": "ferrimagnetic"}, "run_times": {"this_property": ["Our DFT code, r²SCAN single point with Bader charges (10 atoms, 676 k-points, spin-polarised): 2.6 min on 4 vCPUs (AMD EPYC)."]}}